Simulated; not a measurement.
{"material": "amorphous As₄₂Te₃₉Se₁₉", "nominal_atomic_percent": {"As": 42.0, "Se": 19.0, "Te": 39.0}, "how_its_cells_were_made": "A learned potential (a NEP) cooled 6 melts of about 100 atoms (starting temperature 1200 K) at 0.7 K/ps, under 0.3 GPa, and another, PET-MAD, annealed them. VASP, in r²SCAN+rVV10 without spin, then relaxed each glass's atoms and volume at 0 K. The melts were cooled under a load, which was chosen to bring six trial glasses near their measured densities. So fast a quench leaves more disorder than a real glass has, and the composition may really crystallise or unmix.", "cell": "Number 5 of 6. One cell's values scatter about the glass's.", "atoms_in_the_cell": {"As": 42, "Se": 19, "Te": 39}, "structure": {"method": "A learned potential's quench, last relaxed in r²SCAN+rVV10 by our DFT code.", "cubic_cell_side_angstrom": 14.579, "positions_angstrom": {"As": [[7.11, 12.49, 10.01], [9.28, 9.08, 12.66], [13.32, 9.93, 0.81], [7.39, 2.51, 9.67], [1.53, 3.57, 11.71], [12.25, 12.88, 6.92], [12.29, 4.42, 5.09], [6.15, 1.05, 8.05], [4.1, 12.05, 7.45], [5.1, 4.7, 12.88], [5.39, 2.21, 12.62], [3.24, 4.74, 14.5], [13.82, 2.27, 13.34], [10.6, 1.42, 6.27], [8.68, 3.86, 8.08], [11.79, 14.32, 4.92], [5.38, 12.96, 14.53], [13.06, 4.27, 1.43], [12.03, 13.24, 10.76], [3.26, 6.17, 3.09], [4.03, 3.68, 6.15], [8.7, 5.42, 12.06], [7.48, 7.09, 3.72], [2.13, 0.2, 13.31], [12.48, 7.63, 1.33], [3.77, 8.22, 1.76], [14.42, 6.58, 7.07], [11.08, 10.75, 12.35], [6.76, 0.78, 4.75], [9.38, 3.58, 13.62], [2.07, 9.2, 7.23], [2.04, 11.6, 1.01], [3.14, 10.45, 9.14], [12.54, 4.4, 13.53], [12.88, 11.2, 9.49], [14.53, 6.26, 1.09], [0.22, 6.94, 4.64], [12.81, 2.57, 6.63], [7.02, 11.22, 13.74], [12.98, 9.43, 11.27], [6.31, 9.99, 5.33], [9.14, 14.31, 1.63]], "Se": [[9.25, 1.0, 10.09], [6.4, 10.78, 7.58], [13.38, 0.2, 9.4], [0.07, 4.55, 4.41], [9.62, 2.57, 4.37], [11.05, 10.62, 0.18], [4.34, 11.5, 1.63], [4.1, 2.35, 8.17], [7.69, 1.85, 13.29], [13.06, 10.91, 3.02], [12.01, 6.03, 6.91], [14.24, 9.02, 7.36], [1.48, 13.4, 2.52], [4.7, 4.72, 1.84], [14.36, 6.04, 13.26], [0.22, 2.65, 0.99], [5.34, 14.18, 9.82], [8.32, 8.59, 5.39], [2.78, 7.03, 7.22]], "Te": [[6.79, 12.04, 3.68], [7.81, 8.81, 1.78], [0.04, 12.09, 6.01], [11.7, 0.72, 13.73], [6.44, 3.38, 5.16], [13.56, 13.26, 2.06], [9.47, 12.88, 3.86], [1.53, 9.41, 2.52], [10.85, 9.63, 8.67], [12.34, 7.67, 3.93], [3.88, 1.58, 0.15], [10.15, 5.11, 9.86], [1.32, 12.15, 9.91], [4.27, 14.46, 4.84], [6.21, 6.93, 10.0], [0.04, 4.08, 9.61], [3.5, 5.21, 10.88], [8.26, 13.06, 12.32], [8.67, 4.85, 1.17], [5.62, 9.86, 11.98], [13.46, 13.06, 12.97], [3.18, 10.76, 5.29], [8.91, 13.65, 8.46], [10.83, 1.7, 2.18], [6.87, 0.91, 2.15], [2.39, 1.23, 10.92], [14.05, 1.05, 4.84], [4.99, 7.06, 4.86], [10.8, 10.83, 6.11], [1.61, 13.82, 7.45], [12.42, 2.53, 10.21], [2.82, 2.18, 4.39], [3.63, 12.64, 12.63], [0.55, 10.45, 12.36], [7.11, 6.88, 14.54], [7.97, 9.29, 10.3], [6.82, 5.71, 7.68], [3.04, 7.4, 13.96], [10.76, 6.92, 12.68]]}}, "density": {"method": "The volume that VASP's r²SCAN+rVV10 gave after the learned potential's quench.", "known_error": "It was about 4% under the measured density in 32 chalcogenide glasses and films.", "g_per_cm3": 5.16}, "thermal_conductivity": {"method": "Calculated by the harmonic theory of Allen and Feldman, in r²SCAN+rVV10 without spin, by our plane-wave PAW DFT code. That relaxed the cell's atoms again at its volume, to 0.003 eV/Å, and found its force constants by perturbation theory, at 300 eV and Γ. They were interpolated to 4×4×4 wavevectors. The long-ranged forces of the Born charges are left out in this cell, where the filled and empty levels at that k-point, which may be a defect's, lie within 0.5 eV, and the levels there are smeared by 0.05 eV. A mode's diffusivity sums its couplings to the others by the heat flux, and we gave that sum's delta function a Gaussian's standard deviation of 0.32 meV, which is four spacings of the lower half of the modes. The modes have Bose–Einstein statistics, and the structure is frozen at every temperature. Anharmonicity, the long free paths of sound waves, any electrons' heat and a film's interfaces are left out.", "known_error": "It usually reads low, and it failed its check on changes. For about 35 chalcogenide glasses and films at room temperature, it gave a median of about 0.75 of the measured value, and 0.6 to 1.15 for eight in ten. Most bulk selenides read about 0.7, as did Ge₂Sb₂Te₅, the best-measured film, while one laboratory's films and two Te-rich glasses mostly read high. It followed the changes among bulk Ge–Ga–Se glasses, but among like tellurides it did worse than assuming none. Other temperatures are unchecked, and many such glasses soften or crystallise below 600 K.", "cautions": ["Some of these results are doubtful; see the notes after them."], "at_300_k_w_per_m_k": 0.137, "along_x_y_and_z_at_300_k_w_per_m_k": [0.132, 0.15, 0.129], "by_temperature_w_per_m_k": {"100 K": 0.129, "150 K": 0.134, "200 K": 0.136, "250 K": 0.137, "300 K": 0.137, "400 K": 0.138, "500 K": 0.138, "600 K": 0.138}, "notes_on_the_results": {"cautions": ["In this cell, some interpolated modes away from Γ are imaginary, and are left out."]}}, "run_times": ["r²SCAN+rVV10 relaxation, perturbation theory and Allen–Feldman sums in our DFT code (100 atoms): 1,322 s on 16 vCPUs (AMD EPYC)."]}